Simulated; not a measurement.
{"step": "CCCH(O)O* → CCCHO* + O*", "face": "Ir(100)", "about": "Part of a network of reactions for the thermal atomic layer deposition of Ir on itself. The slab was cut from the crystal at rev-vdW-DF2's lattice (a = 3.859 Å), and is 7.7 Å thick, with its lowest 60% of atoms held. In rev-vdW-DF2 its surface energy is 22% above that of the lowest face that was tried, (111). In rev-vdW-DF2's tests of this slab with Cl, CO and an adatom, a finer k-mesh than the energies' moved an energy of adsorption by up to 0.009 eV (0.5%), a wider cell (where the site was the same) by 0.02 eV (0.9%), and more held layers by 0.06 eV (3.3%), where the percentages are of those energies' mean size. This face is as it was cut. A real clean Ir(100) takes on a denser, nearly hexagonal top layer, which many adsorbates undo, and which wasn't calculated.", "method": "Plane-wave PAW DFT in our DFT code. rev-vdW-DF2 made the structures and vibrations, from starts that learned potentials proposed, and r²SCAN+rVV10, optB88-vdW and RPBE are single points on those structures. optB88-vdW is close kin to rev-vdW-DF2, so their agreement shows little, and RPBE has no dispersion, so it binds large fragments too weakly. A star marks what is adsorbed. Each fragment is alone in its cell on a clean face, where a film that grows is crowded and rough. Energies are electronic, with no zero-point energy unless they say so. The slab is Ir80, with its lowest 48 atoms held, in a cell of 1.19 nm² by 25 Å, with a dipole correction. Its k-mesh is 2×2 shifted for structures and 3×3 shifted for energies, which are extrapolated from a Gaussian smearing of 0.2 eV. Each energy had a search for lower electronic states. rev-vdW-DF2's also tested for a magnet, and the other methods have spin only where it found one. Wavenumbers are with the slab held still, so by the reduced mass the stretch of a bond to one of its atoms is too low, by up to about half where that atom is much the lighter. Reactants and products are each at their lowest found, and apart, from runs that aren't among those timed here. Atoms count as bonded within 1.22 times the sum of their covalent radii plus 0.1 Å, and hollows of different stacking aren't told apart.", "search": "The learned potential PET-MAD began 18 scans and 40 guesses with the bonds half made, and refined the lowest, which it also tried at 24 other places. Another learned potential climbed from 32 copies of the lowest tops. DFT tried 3 of the lowest paths, and a lower one may exist. Moves between sites and conformers are taken to be faster than the step. One calculator jumped between all these structures, which is the likely cause of any warning on its trajectory's energy.", "known_errors": ["Against 15 barriers of small molecules on Ru, Rh, Ir and NiAl, derived from measurements (three are those of functionals that match molecular beams, one of them RPBE), the mean absolute error was 0.41 eV (46% of the mean size) in rev-vdW-DF2, 0.50 (55%) in r²SCAN+rVV10, 0.35 (39%) in optB88-vdW and 0.16 (18%) in RPBE. On average rev-vdW-DF2 put the 7 from the gas 0.56 eV (77%) too low, the 5 splittings on the surface 0.29 eV (31%) too low and the 3 recombinations 0.28 eV (22%) too high. In rev-vdW-DF2, 29 differences between them of over 0.2 eV (0.87 on average) were 58% off, and 86% had the right sign. So rev-vdW-DF2 missed our pass mark (0.2 eV and 25%, with differences under 50% off and 85% right in sign). RPBE met it. Trends between faces are barely tested. No measured case had a halogen, a precursor or a large ligand, or was on Mo or a silicide.", "A random 162 steps were searched again on PET-MAD alone, about three times as hard and from another seed. In rev-vdW-DF2 its top was over 0.1 eV lower (about 14% of a typical barrier) in 24, and that much higher in 11. Only 10 of the lower ones were converged saddles that lead to the products, and those were at most 0.5 eV lower.", "As a test of the program alone, VASP made r²SCAN+rVV10 single points on the same structures for 1099 steps of smaller fragments without spin. Its barriers differed from our DFT code's by a mean 0.004 eV (0.6% of their mean size), and by at most 0.03."], "outcome": "The top is a saddle that was converged on DFT's forces, with a negative curvature along its mode. DFT relaxations from its two sides gave the structures before and after it. Those could stop at 0.05 eV/Å, so either may be a shelf and no true minimum.", "top_above_the_reactants_eV": {"rev-vdW-DF2": 0.17, "r²SCAN+rVV10": 0.3, "optB88-vdW": 0.15, "RPBE": 0.06, "range": "0.24 eV, 141% of their mean size (0.15 eV without RPBE)"}, "reaction_energy_eV": {"rev-vdW-DF2": -0.79, "r²SCAN+rVV10": -0.78, "optB88-vdW": -0.78, "RPBE": -0.85, "range": "0.07 eV, 9% of their mean size (0.01 eV without RPBE)", "signs": "agree"}, "rates": {"about": "By transition-state theory, at kT/h over the highest in free energy of the top and the two sides, with no tunnelling, diffusion or count of equivalent paths. Where two fragments meet, a constant is per site, and is to be multiplied by both coverages. The adsorbate's atoms vibrate harmonically on a rigid slab, with imaginary modes and those under 50 cm⁻¹ raised to that, which understates the entropy of what is loosely bound.", "°C": [200, 300, 400], "forward": {"rev-vdW-DF2_zero_point_change_to_the_top_eV": -0.06, "rev-vdW-DF2_prefactor_over_the_top_at_300_°C_per_s": "1.8e+13", "log10_rate_constant_per_s": {"rev-vdW-DF2": [12.0, 12.3, 12.5], "r²SCAN+rVV10": [10.6, 11.2, 11.5], "optB88-vdW": [12.3, 12.5, 12.7], "RPBE": [13.0, 13.1, 13.1], "range": [2.4, 1.9, 1.6], "range_without_RPBE": [1.7, 1.3, 1.2]}}, "backward": {"rev-vdW-DF2_zero_point_change_to_the_top_eV": -0.01, "rev-vdW-DF2_prefactor_over_the_top_at_300_°C_per_s": "5.5e+12", "log10_rate_constant_per_s": {"rev-vdW-DF2": [2.7, 4.4, 5.7], "r²SCAN+rVV10": [1.4, 3.4, 4.8], "optB88-vdW": [3.0, 4.7, 5.9], "RPBE": [2.9, 4.6, 5.8], "range": [1.6, 1.3, 1.1], "range_without_RPBE": [1.6, 1.3, 1.1]}}}, "in_rev-vdW-DF2": {"apart": {"CCCH(O)O*": "C to 2 Ir (×2); O to 2 Ir (×2)", "CCCHO*": "C to 3 Ir; C to 2 Ir; C to 1 Ir; O to 2 Ir", "O*": "O to 2 Ir"}, "along_the_path": {"before": {"eV_against_the_top_on_the_structures_mesh": -0.18, "parting_C3–O6_Å": 1.5, "bonded": "C to 4 Ir; C to 2 Ir; O to 1 Ir; O to 2 Ir"}, "top": {"eV_against_the_top_on_the_structures_mesh": 0.0, "parting_C3–O6_Å": 1.96, "bonded": "C to 4 Ir; C to 2 Ir; O to 1 Ir; O to 2 Ir"}, "after": {"eV_against_the_top_on_the_structures_mesh": -0.16, "parting_C3–O6_Å": 2.71, "bonded": "C to 2 Ir (×2); O to 1 Ir; O to 2 Ir"}}, "at_the_top": {"bonds_to_the_slab_Å": {"C1–Ir(s)": [2.04, 2.06, 2.5, 2.5], "C2–Ir(s)": [2.02, 2.11], "O5–Ir(s)": [2.18], "O6–Ir(s)": [1.96, 2.05]}, "own_bonds_Å": {"C1–C2": 1.42, "C2–C3": 1.51, "C3–H4": 1.1, "C3–O5": 1.28}, "bader_charge_e": -1.3, "bader_charges_e": {"C1": -0.27, "C2": -0.29, "C3": 0.95, "H4": 0.1, "O5": -1.05, "O6": -0.76}, "work_function_eV": {"clean": 5.81, "with_it": 5.51}, "d_band_centre_of_the_bonded_atoms_when_clean_eV": -2.02, "largest_move_of_a_slab_atom_Å": 0.17, "wavenumbers_cm-1": "267i 166 212 271 336 348 418 432 465 479 531 612 828 922 1225 1276 1336 2988", "structure_Å": "C1 0.00 0.00 1.22; C2 0.10 1.40 1.46; C3 0.07 2.62 2.35; H4 -0.30 2.51 3.39; O5 0.81 3.63 2.11; O6 -1.63 3.16 1.52; Ir(s) 1.31 -1.08 0.10; Ir(s) 1.41 1.63 -0.06; Ir(s) -1.40 -1.04 0.12; Ir(s) -1.52 1.65 0.13; Ir(s) 1.33 4.35 0.12; Ir(s) -1.49 4.48 0.09"}}, "run_times": ["a search for a fragment's poses with the learned potential PET-MAD (86 atoms): 572 s on 16 vCPUs (AMD EPYC).", "a search for a step's saddles with the learned potential PET-MAD (86 atoms): 712 s on 16 vCPUs (AMD EPYC).", "rev-vdW-DF2 search for a saddle and its ends in our DFT code, with the learned potential PET-MAD choosing the steps (86 atoms): 1,092 s on 16 vCPUs (AMD EPYC).", "rev-vdW-DF2 relaxation of a slab in our DFT code (80 atoms): 58 s on 16 vCPUs (Intel Xeon).", "rev-vdW-DF2 single point on a slab in our DFT code, with a search for lower electronic states, 3 runs (80 to 86 atoms): 29 to 2,237 s each on 16 vCPUs (AMD EPYC, Intel Xeon).", "r²SCAN+rVV10 single point on a slab in our DFT code, with a search for lower electronic states, 2 runs (80 to 86 atoms): 193 to 213 s each on 16 vCPUs (AMD EPYC).", "optB88-vdW single point on a slab in our DFT code, with a search for lower electronic states, 2 runs (80 to 86 atoms): 49 to 75 s each on 16 vCPUs (AMD EPYC).", "RPBE single point on a slab in our DFT code, with a search for lower electronic states, 2 runs (80 to 86 atoms): 56 to 68 s each on 16 vCPUs (AMD EPYC).", "searches for saddles and their ends with a learned potential, and not DFT (86 atoms): 22 s on one shared H100.", "rev-vdW-DF2 force constants of an adsorbate by finite differences in our DFT code (86 atoms): 1,020 s on 16 vCPUs (Intel Xeon)."]}